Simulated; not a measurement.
{"formula": "Ca6Sn2NH", "space_group": "Fm-3m", "property": "Mössbauer parameters", "of": {"nucleus": "119Sn"}, "method": {"name": "r²SCAN", "program": "dft", "known_error": "In our tests its isomer shifts missed 27 measured ones by 0.12 mm/s on average, and its splittings were typically a quarter off, and too large for tin(II)."}, "notes": ["The parameters are for atoms at rest. Velocities are for the γ ray of 23.87 keV.", "The isomer shift is against CaSnO₃ or SnO₂, from the density at the nucleus by a straight line that is fitted to the measured shifts of 27 sites. How well it ranks similar crystals hasn't been tested.", "The values leave out spin–orbit coupling."], "values": {"sites": {"Sn": {"isomer_shift_mm_per_s": 1.69, "quadrupole_splitting_mm_per_s": 0}}}, "structure": {"cell": {"a": 9.816}, "sites": [["Ca", "24e", 0.2402, 0, 0], ["Sn", "8c", 0.25, 0.25, 0.25], ["N", "4a", 0, 0, 0], ["H", "4b", 0.5, 0.5, 0.5]], "relaxed_in": "r²SCAN", "starting_structure": "a calculated one from the Alexandria database"}, "ground_state": {"method": "r²SCAN", "program": "dft", "energy_above_hull_meV_per_atom": 0, "magnetic_order": "none"}, "notes_on_the_results": {"notes": ["By Löwdin's projections, Sn's valence shell holds 1.42 s and 3.66 p electrons. These counts move charge from anions to cations, so they compare only between sites with like neighbours, and to about 0.03 electron. In a few test crystals an s electron was worth about +3.6 mm/s of shift, and a p electron −0.4.", "The remaining notes are on the crystal's structure and ground state.", "At its size, the gap in r²SCAN is typically 20 to 40% too narrow, by our tests, and can be under half the real one."]}, "run_times": {"this_property": ["r²SCAN single point with electric field gradients (10 atoms, 6×6×6 k-mesh): 12 s on 4 vCPUs (Intel Xeon).", "r²SCAN single point (10 atoms, 6×6×6 k-mesh): 10 s on 4 vCPUs (Intel Xeon).", "Together these used 88 vCPU-seconds."]}}